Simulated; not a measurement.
{"formula": "RbBe2(BO3)F2", "space_group": "R32", "property": "orbital make-up of the electronic states", "method": {"name": "r²SCAN, with Löwdin's projections of the states", "program": "our DFT code", "known_error": "In our tests on 61 crystals, our DFT code and VASP agreed within 0.05 eV on a centre and 1 point on a share nine times in ten, but another choice of orbitals often changes a share by 10 to 60% of itself, and typically moves a centre by 0.1 eV, or by 0.3 for an early metal's d and 0.7 for a metal's p."}, "notes": ["Our DFT code projects the states on free atoms' orbitals, made orthogonal by Löwdin's method, and our own script averages over energy, so counts and shares are approximate.", "A shell's centre is the mean energy of the middle 80% of its filled states, over all its element's atoms, and its marks are the means around their 10% and 90% points. Its count includes its share of the bonds, so a formally empty shell has one too.", "What a shell has below the lowest energy that is counted, as in the 2s bands of N, O and F, is left out, so its count can be short.", "Energies are from the valence-band top, and states are counted down to −12 eV, or −17 for Rb 4p. A shell may have gaps between its marks, so its centre is a mean and needn't be a level. Weight in a distant band can pull a mark far out, and the centre too.", "The shares of the highest filled and the lowest empty state are means over any states that are degenerate with them. Those within 0.3 eV can differ, since a flatter band nearby can outweigh that state.", "These states are calculated without spin–orbit coupling, which would split Rb 4p.", "The remaining notes are on the crystal's structure and ground state.", "The gap in r²SCAN is typically 20 to 30% too narrow, by our tests."], "caution": "Some of these results are doubtful; see the notes after them.", "values": {"filled_shells": {"Rb 4p": {"electrons_per_atom": 6.0, "centre_eV": -7.27, "lower_mark_eV": -7.4, "upper_mark_eV": -7.0}, "B 2p": {"electrons_per_atom": 1.1, "centre_eV": -3.98, "lower_mark_eV": -5.6, "upper_mark_eV": -1.5}, "O 2p": {"electrons_per_atom": 5.0, "centre_eV": -2.6, "lower_mark_eV": -5.9, "upper_mark_eV": -0.3}, "F 2p": {"electrons_per_atom": 5.7, "centre_eV": -1.8, "lower_mark_eV": -3.3, "upper_mark_eV": -0.7}}, "shares_within_0.3_eV_of_the_valence_band_top_percent": {"O 2p": 78, "F 2p": 19, "the rest": 2}, "shares_within_0.3_eV_of_the_conduction_band_bottom_percent": {"O 2p": 1, "F 2p": 1, "the rest": 99}, "shares_of_the_highest_filled_state_percent": {"O 2p": 89, "F 2p": 9, "the rest": 1}, "shares_of_the_lowest_empty_state_percent": {"the rest": 100}}, "structure": {"cell": {"a": 4.442, "c": 19.744}, "sites": [["Rb", "3a", 0, 0, 0], ["Be", "6c", 0, 0, 0.1952], ["B", "3b", 0, 0, 0.5], ["O", "9e", 0.3087, 0, 0.5], ["F", "6c", 0, 0, 0.2725]], "relaxed_in": "r²SCAN", "starting_structure": "a measured one from the Crystallography Open Database"}, "ground_state": {"method": "r²SCAN", "program": "our DFT code", "energy_above_hull_meV_per_atom": 0, "magnetic_order": "none"}, "notes_on_the_results": {"notes": ["The highest energy at which Rb 4p holds most of the states is −7.10 eV, and the next band begins 0.65 eV above that.", "The rest of the states lies in shells that aren't named, such as most elements' outer s, or in no orbital, as between the atoms. At the conduction-band bottom it is so large that the named shells are a poor description. Most metals' empty p shells aren't projected on, so their neighbours' counts and shares take in part of that weight."]}, "run_times": {"this_property": ["Our DFT code, r²SCAN single point with density of states (9 atoms, 7×7×7 k-mesh, 15×15×15 k-mesh for the density of states): 13 s on 16 vCPUs (AMD EPYC)."]}}